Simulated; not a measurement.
{"formula": "Sr2Pd4Ga3Sn", "space_group": "P-4m2", "property": "orbital make-up of the electronic states", "method": {"name": "r²SCAN, with Löwdin's projections of the states", "program": "our DFT code", "known_error": "In our tests on 61 crystals, our DFT code and VASP agreed within 0.05 eV on a centre and 1 point on a share nine times in ten, but another choice of orbitals often changes a share by 10 to 60% of itself, and typically moves a centre by 0.1 eV, or by 0.3 for an early metal's d and 0.7 for a metal's p."}, "notes": ["Our DFT code projects the states on free atoms' orbitals, made orthogonal by Löwdin's method, and our own script averages over energy, so counts and shares are approximate.", "A shell's centre is the mean energy of the middle 80% of its filled states, over all its element's atoms, and its marks are the means around their 10% and 90% points. Its count includes its share of the bonds, so a formally empty shell has one too.", "Energies are from the Fermi level, and states are counted down to −12 eV, or −17 for Ga 4s, Ga 4p, Sn 5s and Sn 5p. A shell may have gaps between its marks, so its centre is a mean and needn't be a level. Weight in a distant band can pull a mark far out, and the centre too.", "Densities of states are of both spins, and are converged to about 5%, except beside narrow peaks and in dips. Those at the Fermi level are averaged over about 0.1 eV, so beside a steep edge they take in its tail.", "The rest of the states lies in shells that aren't named, such as most elements' outer s, or in no orbital, as between the atoms. Most metals' empty p shells aren't projected on, so their neighbours' counts and shares take in part of that weight.", "The empty d shell of Sr is projected on for the shares, and not for the counts.", "The d shell of Sr is wide enough to take in part of the neighbours' states, so its weight at the Fermi level can be too high.", "These states are calculated without spin–orbit coupling, which would split Sn 5p."], "values": {"filled_shells": {"Pd 4d": {"electrons_per_atom": 9.4, "centre_eV": -3.32, "lower_mark_eV": -4.6, "upper_mark_eV": -2.2}, "Ga 4s": {"electrons_per_atom": 1.4, "centre_eV": -6.37, "lower_mark_eV": -8.1, "upper_mark_eV": -1.5}, "Ga 4p": {"electrons_per_atom": 2.3, "centre_eV": -2.65, "lower_mark_eV": -5.3, "upper_mark_eV": -0.3}, "Sn 5s": {"electrons_per_atom": 1.4, "centre_eV": -7.53, "lower_mark_eV": -9.4, "upper_mark_eV": -1.9}, "Sn 5p": {"electrons_per_atom": 2.8, "centre_eV": -2.92, "lower_mark_eV": -6.2, "upper_mark_eV": -0.4}}, "states_at_the_fermi_level_per_eV_per_atom": 0.44, "mean_states_per_eV_per_atom_in_ranges_from_the_fermi_level": {"−1.5 to 0 eV": 0.43, "−0.3 to 0 eV": 0.49, "0 to 0.3 eV": 0.4, "0 to 1.5 eV": 0.42}, "shares_at_the_fermi_level_percent": {"Ga 4p": 34, "Pd 4d": 21, "Sr 4d": 18, "Sn 5p": 13, "Ga 4s": 5, "Sn 5s": 1, "the rest": 8}, "states_at_the_fermi_level_per_eV_per_atom_of_its_element": {"Sr 4d": 0.39, "Pd 4d": 0.23, "Ga 4s": 0.07, "Ga 4p": 0.5, "Sn 5s": 0.037, "Sn 5p": 0.55}}, "structure": {"cell": {"a": 4.478, "c": 10.334}, "sites": [["Sr", "2g", 0, 0.5, 0.24], ["Pd", "1a", 0, 0, 0], ["Pd", "1b", 0.5, 0.5, 0], ["Pd", "2g", 0, 0.5, 0.6396], ["Ga", "1c", 0.5, 0.5, 0.5], ["Ga", "2g", 0, 0.5, 0.8845], ["Sn", "1d", 0, 0, 0.5]], "relaxed_in": "r²SCAN", "starting_structure": "a calculated one from the Alexandria database"}, "ground_state": {"method": "r²SCAN", "program": "our DFT code", "energy_above_hull_meV_per_atom": 34, "magnetic_order": "none"}, "notes_on_the_results": {"notes": ["Within 1.5 eV of the Fermi level the density of states, per eV and atom and averaged over about 0.1 eV, is highest (0.51) at −0.35 eV. Within 1.5 eV of the Fermi level it is lowest (0.28) at −1.15 eV."]}, "run_times": {"this_property": ["Our DFT code, r²SCAN single point with density of states, 2 runs (10 atoms, 256 k-points, 1,575-point k-mesh for the density of states): 38 to 39 s each on 16 vCPUs (AMD EPYC).", "Of these, the runs added for the analysis of the shells (methods run: r²SCAN) used 10 vCPU-minutes.", "Of these, the runs added for the analysis of the Fermi level (methods run: r²SCAN) used 10 vCPU-minutes.", "A calculation may also rest on runs that weren't added for it."]}}